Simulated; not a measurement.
{"title": "In in place of Si, by its depth in Cl-covered Si(110)", "sort": "surface segregation", "process": "epitaxy on Si from the vapour, or its doping, pretreatment or contamination", "equation": "In (deep) + Si (shallow) → In (shallow) + Si (deep)", "surface": "Cl-covered Si(110): unreconstructed. Each dangling bond bears Cl. That layer is crowded, so taking an atom from it also relieves strain.", "series": [{"series": "surface segregation, as the dopant changes (crystal: Si; face: (110); cover: Cl)", "what_changes": "the dopant", "here": "In"}, {"series": "surface segregation, as the face changes (dopant: In; crystal: Si; cover: Cl)", "what_changes": "the face", "here": "(110)"}, {"series": "surface segregation, as the cover changes (dopant: In; crystal: Si; face: (110))", "what_changes": "the cover", "here": "Cl"}, {"series": "surface segregation, as the crystal changes (dopant: In; face: (110); cover: Cl)", "what_changes": "the crystal", "here": "Si"}], "method": {"slab": "The slab has 9 atomic layers, and was built at the bulk's r²SCAN+rVV10 lattice constants. Its lowest layer is held, as is the underside's ending of H. The top's reconstruction and cover were chosen, and weren't tested against others. The dopant was relaxed from the lattice's sites. No other form, such as an interstitial, was searched for. For this record DFT relaxed all but the 24 held atoms of the slab's 132 (InSi₁₀₇H₁₂Cl₁₂), in a periodic cell of 11.53 by 10.87 Å at 90° (1.25 nm²) that is 30 Å high.", "dft": "Plane-wave PAW DFT in our DFT code, with a cutoff of 510 eV (around which the plane waves fade out), a 2×2 mesh of k-points shifted from Γ by 0.5 and 0.5 of a step, Gaussian smearing of 0.02 eV and a dipole correction. Each gas is one molecule in a box, at the same cutoff. Structures were converged on r²SCAN+rVV10's own forces, to 0.03 eV/Å unless a doubt says otherwise, by our optimiser, in which a learned potential only chooses the next point. Each energy is then a single point with a search for lower electronic states, magnetic ones included. The values in HSE06-D3(BJ), rev-vdW-DF2, RPBE and ωB97M-V are such single points on r²SCAN+rVV10's structures, and not those methods' own minima or saddles. RPBE has no dispersion term, so can put a state that dispersion binds, as it does a large adsorbed molecule, far too high.", "search": "Each slab was relaxed by DFT from the built lattice, with no search for rebuilt forms, so a lower form may exist."}, "known_errors": ["This sort of step missed our check against measurements. Against 6 measured segregation enthalpies on Si(001) and Ge(001), r²SCAN+rVV10 was off by 0.29 eV on average (53% of their mean size), and too low in 4. On the same structures the error was 0.30 eV (53%) in HSE06-D3(BJ), 0.26 eV (47%) in rev-vdW-DF2, 0.28 eV (51%) in RPBE. Of 9 differences over 0.3 eV between those cases, r²SCAN+rVV10 had the right sign in 8, and was off by 0.39 eV (72%) on average. The references are all one laboratory's, from growth that may not have reached equilibrium, and no compound was checked.", "On our structures, mostly of non-metals, VASP's single points repeated 133 of r²SCAN+rVV10's barriers to 0.008 eV on average (1% of their mean size), and 159 reaction energies to 0.012 eV (1%). A finer k-mesh moved such values by under 0.01 eV on average (under 1%), and by 0.17 eV at most.", "Segregation energies can depend more on the k-mesh than that average, where the dopant gives a carrier. A dopant can also give its carrier to the surface's own states, and its energy then needn't have levelled off by the deep reference's layer.", "Energies are electronic ones, extrapolated to no smearing, with no zero-point, thermal or entropy terms and no spin–orbit coupling. They hold for this slab and coverage, and the slab's size wasn't varied for this case."], "values": [{"quantity": "segregation energy to the top atomic layer", "definition": "The neutral slab's energy with the In atom there, less that with it in the sixth atomic layer, so it's negative where the shallower site is favoured. There is one In atom to 125 Å² of the face, so neither state is the dilute bulk's. In a covered site the In atom starts bonded to that site's Cl.", "eV": {"r²SCAN+rVV10": -0.24, "HSE06-D3(BJ)": -0.22, "rev-vdW-DF2": -0.25, "RPBE": -0.31}, "agreement": "The slab's 3 methods with dispersion agree on the sign, and span 0.03 eV, or 12% of r²SCAN+rVV10's value. RPBE, without dispersion, has the same sign as r²SCAN+rVV10."}, {"quantity": "segregation energy to the second atomic layer", "definition": "As for the value before, at this site.", "eV": {"r²SCAN+rVV10": -0.06, "HSE06-D3(BJ)": -0.01, "rev-vdW-DF2": -0.1, "RPBE": -0.08}, "agreement": "The slab's 3 methods with dispersion agree on the sign, and span 0.09 eV. RPBE, without dispersion, has the same sign as r²SCAN+rVV10."}, {"quantity": "segregation energy to the third atomic layer", "definition": "As for the value before, at this site.", "eV": {"r²SCAN+rVV10": -0.09, "HSE06-D3(BJ)": -0.06, "rev-vdW-DF2": -0.1, "RPBE": -0.08}, "agreement": "The slab's 3 methods with dispersion agree on the sign, and span 0.04 eV. RPBE, without dispersion, has the same sign as r²SCAN+rVV10."}, {"quantity": "segregation energy to the fourth atomic layer", "definition": "As for the value before, at this site.", "eV": {"r²SCAN+rVV10": -0.06, "HSE06-D3(BJ)": -0.05, "rev-vdW-DF2": -0.07, "RPBE": -0.06}, "agreement": "The slab's 3 methods with dispersion agree on the sign, and span 0.02 eV. RPBE, without dispersion, has the same sign as r²SCAN+rVV10."}, {"quantity": "segregation energy to the top atomic layer, with that site's Cl gone to the gas as ½ Cl₂", "definition": "The energy of the slab with a bare In atom in its top layer and of half a Cl₂ molecule, less that of the wholly covered slab with the In atom in the sixth atomic layer.", "eV": {"r²SCAN+rVV10": 0.98, "HSE06-D3(BJ)": 0.74, "rev-vdW-DF2": 0.83, "RPBE": 0.27}, "agreement": "The slab's 3 methods with dispersion agree on the sign, and span 0.24 eV, or 24% of r²SCAN+rVV10's value. RPBE, without dispersion, has the same sign as r²SCAN+rVV10."}], "notes": ["HSE06-D3(BJ)'s values are less sure, since the program warned of the state “In in the second atomic layer”, the state “In in the third atomic layer”, the state “In in the fourth atomic layer” and the state “In in the sixth atomic layer” (gap may close)."], "states": {"about": "All of these are r²SCAN+rVV10's, unless a key names another method. An atom's number is its place in the cell, and a bonded neighbour is any atom within about 1.3 times the sum of the covalent radii, which at a saddle can be a mere contact. Bader's charges are left out where their basins were doubtful, and on a slab with covalent bonds between like atoms, where their signs can mislead. Löwdin's are on another scale, and are too positive by the electrons that their orbitals miss, as their mean shows. Atoms' moments are Hirshfeld's. A slab's gap and edges are those of the whole thin slab at its k-points, surface states and underside included, so they aren't the material's own. Those points omit Γ, so they can overstate even the slab's gap, and serve only to compare states. Where a molecule has no bound empty level, its LUMO is a state of its box. The dipole is the whole cell's, and is positive where its positive end is on top.", "each": [{"state": "In in the top atomic layer", "formula": "InSi₁₀₇H₁₂Cl₁₂", "forms_relaxed_by_dft": 1, "bonded_neighbours_Å": {"In5": "Cl131 2.36, Si17 2.60, Si2 2.63, Si3 2.64"}, "loewdin_charges_e": {"In5": 0.31, "mean of all atoms": 0.04}, "moments_muB": {"cell": 1.0, "Si3": 0.17, "Si2": 0.15, "In5": 0.15}, "gap_eV": {"r²SCAN+rVV10": 0.34, "HSE06-D3(BJ)": 0.66}, "band_edges_from_the_vacuum_eV": {"r²SCAN+rVV10": {"highest_filled": -6.27, "lowest_empty": -5.93}, "HSE06-D3(BJ)": {"highest_filled": -6.6, "lowest_empty": -5.94}}, "dipole_e_Å": -0.99, "positions_Å": "Si2 3.82 1.29 22.55; Si3 7.71 1.29 22.54; In5 5.75 3.01 22.98; Si17 5.77 4.15 20.64; Cl131 5.78 3.07 25.34"}, {"state": "In in the second atomic layer", "formula": "InSi₁₀₇H₁₂Cl₁₂", "forms_relaxed_by_dft": 1, "bonded_neighbours_Å": {"In17": "Si5 2.53, Si21 2.55, Si20 2.55, Si29 2.57"}, "loewdin_charges_e": {"In17": -0.05, "mean of all atoms": 0.04}, "moments_muB": {"cell": 1.0, "In17": 0.11}, "gap_eV": {"r²SCAN+rVV10": 0.12, "HSE06-D3(BJ)": 0.26}, "band_edges_from_the_vacuum_eV": {"r²SCAN+rVV10": {"highest_filled": -6.17, "lowest_empty": -6.05}, "HSE06-D3(BJ)": {"highest_filled": -6.47, "lowest_empty": -6.21}}, "dipole_e_Å": -0.9, "positions_Å": "Si5 5.77 2.54 22.92; In17 5.77 4.02 20.88; Si20 3.72 5.52 20.58; Si21 7.81 5.52 20.58; Si29 5.77 2.66 18.71"}, {"state": "In in the third atomic layer", "formula": "InSi₁₀₇H₁₂Cl₁₂", "forms_relaxed_by_dft": 1, "bonded_neighbours_Å": {"In29": "Si17 2.53, Si27 2.54, Si26 2.54, Si41 2.55"}, "loewdin_charges_e": {"In29": -0.02, "mean of all atoms": 0.04}, "moments_muB": {"cell": 1.0}, "gap_eV": {"r²SCAN+rVV10": 0.09, "HSE06-D3(BJ)": 0.2}, "band_edges_from_the_vacuum_eV": {"HSE06-D3(BJ)": {"highest_filled": -6.47, "lowest_empty": -6.27}}, "dipole_e_Å": -0.93, "positions_Å": "Si17 5.77 4.19 20.96; Si26 3.72 1.26 18.72; Si27 7.82 1.26 18.72; In29 5.77 2.75 18.87; Si41 5.77 4.15 16.74"}, {"state": "In in the fourth atomic layer", "formula": "InSi₁₀₇H₁₂Cl₁₂", "forms_relaxed_by_dft": 1, "bonded_neighbours_Å": {"In41": "Si53 2.53, Si29 2.53, Si44 2.54, Si45 2.54"}, "loewdin_charges_e": {"In41": -0.03, "mean of all atoms": 0.04}, "moments_muB": {"cell": 1.0}, "gap_eV": {"r²SCAN+rVV10": 0.08, "HSE06-D3(BJ)": 0.18}, "band_edges_from_the_vacuum_eV": {"HSE06-D3(BJ)": {"highest_filled": -6.44, "lowest_empty": -6.25}}, "dipole_e_Å": -0.89, "positions_Å": "Si29 5.77 2.63 18.99; In41 5.77 4.05 16.89; Si44 3.72 5.54 16.82; Si45 7.82 5.54 16.82; Si53 5.77 2.64 14.79"}, {"state": "In in the sixth atomic layer", "formula": "InSi₁₀₇H₁₂Cl₁₂", "forms_relaxed_by_dft": 1, "bonded_neighbours_Å": {"In65": "Si77 2.51, Si53 2.52, Si68 2.54, Si69 2.54"}, "loewdin_charges_e": {"In65": -0.03, "mean of all atoms": 0.04}, "moments_muB": {"cell": 1.0}, "gap_eV": {"r²SCAN+rVV10": 0.08, "HSE06-D3(BJ)": 0.19}, "band_edges_from_the_vacuum_eV": {"HSE06-D3(BJ)": {"highest_filled": -6.4, "lowest_empty": -6.21}}, "dipole_e_Å": -0.81, "positions_Å": "Si53 5.77 2.64 15.10; In65 5.77 4.06 13.02; Si68 3.71 5.55 12.99; Si69 7.82 5.55 12.99; Si77 5.77 2.64 10.95"}, {"state": "In in the top atomic layer, without that site's Cl", "formula": "InSi₁₀₇H₁₂Cl₁₁", "forms_relaxed_by_dft": 1, "bonded_neighbours_Å": {"In5": "Si17 2.49, Si3 2.50, Si2 2.50"}, "loewdin_charges_e": {"In5": 0.22, "mean of all atoms": 0.04}, "gap_eV": {"r²SCAN+rVV10": 1.39, "HSE06-D3(BJ)": 1.81}, "band_edges_from_the_vacuum_eV": {"r²SCAN+rVV10": {"highest_filled": -6.0, "lowest_empty": -4.6}, "HSE06-D3(BJ)": {"highest_filled": -6.31, "lowest_empty": -4.5}}, "dipole_e_Å": -0.76, "positions_Å": "Si2 3.77 1.37 22.69; Si3 7.76 1.37 22.69; In5 5.77 2.85 22.48; Si17 5.77 4.22 20.40"}, {"state": "Cl₂ in the gas", "formula": "Cl₂", "bonded_neighbours_Å": {"Cl1": "Cl2 1.99"}, "loewdin_charges_e": {"Cl1": 0.05, "mean of all atoms": 0.05}, "homo_lumo_gap_eV": {"r²SCAN+rVV10": 3.47, "HSE06-D3(BJ)": 4.75}}]}, "run_times": ["r²SCAN+rVV10 relaxation in our DFT code, with the learned potential PET-MAD choosing the steps, 6 runs (131 to 132 atoms): 150 to 1,140 s each on 16 vCPUs (AMD EPYC, Intel Xeon).", "r²SCAN+rVV10 single point in our DFT code, with a search for lower electronic states, 6 runs (131 to 132 atoms): 178 to 574 s each on 16 vCPUs (AMD EPYC, Intel Xeon).", "r²SCAN+rVV10 relaxation of a molecule in our DFT code, with the learned potential PET-MAD choosing the steps (2 atoms): 25 s on 8 vCPUs (AMD EPYC).", "r²SCAN+rVV10 single point of a molecule in our DFT code, with a search for lower electronic states (2 atoms): 19 s on 8 vCPUs (AMD EPYC).", "rev-vdW-DF2 single point in our DFT code, with a search for lower electronic states, 6 runs (131 to 132 atoms): 210 to 374 s each on 16 vCPUs (AMD EPYC, Intel Xeon, Intel Xeon 6975P-C).", "RPBE single point in our DFT code, with a search for lower electronic states, 6 runs (131 to 132 atoms): 68 to 333 s each on 16 vCPUs (AMD EPYC, Intel Xeon).", "HSE06-D3(BJ) single point in our DFT code, with a search for lower electronic states, 6 runs (131 to 132 atoms): 21 to 38 s each on one H100.", "ωB97M-V single point in our DFT code, with a search for lower electronic states (131 atoms): 65 s on one H100.", "rev-vdW-DF2 single point of a molecule in our DFT code, with a search for lower electronic states (2 atoms): 15 s on 8 vCPUs (Intel Xeon).", "RPBE single point of a molecule in our DFT code, with a search for lower electronic states (2 atoms): 8 s on 8 vCPUs (Intel Xeon).", "HSE06-D3(BJ) single point of a molecule in our DFT code, with a search for lower electronic states (2 atoms): 13 s on 8 vCPUs (Intel Xeon).", "ωB97M-V single point of a molecule in our DFT code, with a search for lower electronic states (2 atoms): 32 s on 8 vCPUs (Intel Xeon)."]}